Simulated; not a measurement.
{"film": "CoSi", "face": "CoSi(100)", "precursor": "Co(acac)2", "co_reactants": ["SiH3Cl"], "abbreviations": {"Hacac": "acetylacetone (enol), C5H8O2", "acac": "acetylacetonate, C5H7O2"}, "about": "A calculated cycle of thermal atomic layer deposition (ALD), in growth on one face of the film itself, so it says nothing of nucleation on another material. Its values are calculated, and use a measurement only where they say so. The precursor and the process may never have been tried, and volatility wasn't calculated. * marks an adsorbed species, (g) a gas and (s) a solid. Formulas show which atoms are joined, and no multiple bonds.", "caveat": "In rev-vdW-DF2's tests of this slab with Cl, CO and an adatom, a finer k-mesh than the energies' moved an energy of adsorption by up to 0.008 eV (0.5%), a wider cell (where the site was the same) by 0.005 eV (0.3%), and more held layers by 0.01 eV (0.7%), where the percentages are of those energies' mean size. The clean slab has no moment in rev-vdW-DF2, but r²SCAN+rVV10 has a magnetic state that is 20 meV an atom lower, which isn't used.", "series": ["Thermal ALD on CoSi(100) with SiH3Cl, in which the metal's precursor changes", "Thermal ALD on CoSi(100) from Co(acac)2, in which the co-reactant changes", "Thermal ALD from Co(acac)2 and SiH3Cl, in which the film or its face changes"], "conditions": "Co(acac)2 at 10 Pa for 2 s, then SiH3Cl at 100 Pa for 10 s, each followed by 5 s in vacuum.", "method": {"slab": "The slab was cut from the crystal at rev-vdW-DF2's lattice (a = 4.419 Å), and is 7.5 Å thick, with its lowest 50% of atoms held and Co and Si outermost. In rev-vdW-DF2 it had the lowest surface energy, by only 1 to 3%, of 29 endings of 6 low-index faces that aren't polar, each in its smallest cell, at chemical potentials midway between those of the film's equilibria with its two neighbouring solids.", "dft": "Plane-wave PAW DFT in our DFT code. Each adsorbed fragment and each step was calculated alone on a slab about 11 to 14 Å wide. Learned potentials proposed poses and paths, and rev-vdW-DF2 gave the structures and the adsorbates' harmonic vibrations. r²SCAN+rVV10, optB88-vdW and RPBE are single points on those. optB88-vdW is close kin to rev-vdW-DF2, so their agreement shows little. RPBE has no dispersion, and can leave a molecule unbound on those structures, which acts as a false barrier to its landing, so its kinetics means little for bulky precursors. r²SCAN+rVV10 would make this slab a magnet, so for states with a moment it ran without spin, and rev-vdW-DF2's change with spin was added. ", "network": "The steps were listed by rule: the loss of each ligand, the scissions of small fragments, chosen transfers of H and of ligands, and the ways to volatile products. A step outside that list may be faster. A metal complex or silane that any of our cycles doses is taken only in the pose in which it lands, even where a step makes it on the face. Some have a form that is lower by 0.2 to about 2 eV, so such a step can be far too slow. A larger ligand breaks down only by the one or two routes that a rough search with the learned potential PET-MAD found easiest, and takes H in one order. That choice matters: for one Ru precursor, adding other cycles' carbon fragments cut the growth 7 to 600 times, and the precursor's own deposition thousands of times.", "rates": "Harmonic transition-state theory, on the adsorbates' own modes less a saddle's lowest, with those under 50 cm⁻¹ raised to that, and ideal gases with their full entropy. There's no tunnelling, and equivalent paths count once. Diffusion and a molecule's landing in its adsorbed state are assumed to have no barrier. An atom joins or leaves a solid, with no barrier, as a bare adatom. On a flat face a lone one usually lies well above the solid, so the last ligand may leave more easily at a real step or island. A metal atom can also do so with one of the face's O, as at a kink, and in a further run with one halogen. Either can give etching, which may or may not be real. Where DFT's layers of a compound film's own elements, or of Al or Zn, gather into islands, atoms also pass straight between those and the solids, which can speed etching as well as growth, though a step's values are a lone adatom's. Other atoms first have to leave theirs.", "simulation": "Our own mean-field rate equations, with 15 sites a nm² and nothing fitted to measurements, ran from the clean face for up to 100 cycles. Residues can go on building up for thousands, so even a growth that isn't marked as still changing may later fall, or stop. By-products never return, one with a metal, Si or B but no C or H leaves no faster than its vapour pressure in that functional allows (where it isn't also a reactant, and the calculated solids and 100 Pa of O2 can make it up; RPBE's is often many powers of ten above the others', and can give false etching), and the face keeps its structure. In a cycle, residues stay on top and block the face, and a solid that their chemical potentials favour is only noted. The precursor was also run by itself, on the steps that all its cycles on this face share, and once more with its metal's carbides, nitrides, oxides and phosphides free to grow and one atomic layer of the film within reach. Any carbon of its own can also become graphite, with no barrier, in a third such run, and in no other. In those three its own O, and its N except on a nitride, are crowded as its other fragments are. No other solid has a surface of its own, so the model can miss the growth of an oxide that ends a real window. The cycles ended sooner only where they repeated exactly, or were very slow to integrate. Any others are marked as still changing if their deposit varied by over 5% plus 0.005 atoms a nm² in the last 30, unless they swing. A swing's mean can depend on the time steps. The metal and each calculated compound of the film's two elements can grow, with no barrier to nucleation or to mixing, though a bare metal atom reaches a compound only through its pure solid, and one atomic layer of the earlier film can react in each cycle, or in the whole of a reactant's run by itself. Many windows rest on that depth. Si or B that nothing takes up stays adsorbed, so its dose limits itself by assumption. Bare foreign adatoms that are under 1e-20 a site name no solid, unless the face also holds islands of them, or bare carbon chains.", "crowding": "A fragment's binding weakens as in DFT's layers of it, or of one with the same two or more atoms other than H, and steeply beyond the densest, which a small cell can make too sharp for a large ligand. Any other, and NH3, is raised by the layer's spreading pressure times its van der Waals footprint, and if it's volatile by at most its binding. Any attraction in DFT's layers is left out, unless single atoms gather into islands. A gas with a calculated vapour pressure counts as volatile above 1e-4 Pa, a sharp switch that can itself start or stop the growth. Only this cycle's own layers lend their curves, so another cycle on this face may crowd the same fragment differently. A molecule that may lie on top of the layer takes almost no room, so one that evaporates slowly can pile up past a layer. A metal complex's saddle is raised as its reactants are, and any other by the mean of its two sides. There are no hydrogen bonds between unlike species, so NH3 and H2O are hindered too much. In 5678 of our rev-vdW-DF2 calculations of a fragment or a saddle in a layer of another, made after this rule was chosen, the mean rise was 0.52 eV, and 0.80 eV by this rule, whose mean error was 0.50 eV (77% of the rises' mean size). 40% of those layers were of O, CO, Cl or F, and 75% on pure metals. A full layer can jam, since a step's products need their whole size in it, which can give a false lack of growth. Growth can be very sensitive to those sizes: making one residue 7% smaller cut one cycle's a hundredfold, and giving fragments that differ only in H their own sizes, in place of one, moved some onsets by over 200 K, in several functionals alike. The model also assumes that H crowds only H, that bare metal atoms crowd only each other, that a co-reactant's own O, N, halogen, Si, B, Al or Zn species crowd only each other (but for O beside a halide or oxide precursor), and that all the rest crowd each other. In DFT's layers those groups do crowd each other. The assumption stands in for a real layer's defects and for reactions on top of it, so the groups' amounts can add up to more than a real face holds. One further run has a single group. Where a layer was calculated in two cells, and its lone fragment binds more strongly in the wider one than in the narrower, that gain is left out, as is any smaller repulsion."}, "checks_against_measurements": ["This model missed our pass mark against published processes (70% of each outcome right, and temperatures within 50 K, better than guessing their median and 75% in order). So did an earlier version, whose cases guided its changes. It ran at its own doses, on flat faces, and is fitted to no case, but wasn't built blind to any. Growth counted, self-limited or not, at any temperature that the paper tried, unless one foreign solid stayed favoured. The figures are rev-vdW-DF2's. Its new cases are too few for a pass. Of 6 processes that grew the metal, it grew it in 3, but all of those are just old cases with one more dose. In 6 that grew an oxide or a nitride, it grew no metal, but nothing else either. For 7 precursors, its temperatures of decomposition were a mean 219 K from the published ones (42% of the absolute temperature; +162 K with its sign), or 120 K (23%; +40 K) if their carbon can become graphite, against 85 K for guessing their median. Many of the published ones are only upper bounds, and one is disputed. On the old cases, which are no test of the changes, it grew the metal in 19 of the 24 that did (RPBE in 4, and rev-vdW-DF2 in 2 if every adsorbate crowds every other), and wrongly in 3 of the 11 that didn't. It was off by 78 K (16%; +58 K) in 18 lowest reported temperatures of growth, against 47 K for guessing, and by 267 K (50%; +255 K) in 8 of decomposition, or 126 K (24%; +37 K) with graphite, against 86 K. Temperatures outside 50 to 650 °C count as those ends, and without graphite 9 of the 15 precursors didn't decompose below 650 °C. Most of the processes that grew the metal burn the ligands of Ru, Rh or Ir, and none confirms the model's growth from a chloride, or of a silicide or an aluminide.", "Against the tabulated enthalpies of 26 whole reactions of 12 precursors (halides, carbonyls and RuO₄), for each molecule of precursor, the mean absolute error was 1.57 eV (47% of the mean size) in rev-vdW-DF2, 1.59 (47%) in r²SCAN+rVV10, 1.94 (57%) in optB88-vdW and 1.76 (52%) in RPBE. Every one was too far uphill in every method, so the methods' spread doesn't show this error. VASP repeated three of them in all but RPBE, and was a further 0.05 to 0.36 eV uphill (2% to 13% of the error). In rev-vdW-DF2, 93 differences between them of over 0.3 eV (5.1 on average) were 15% off, and 95% had the right sign. So rev-vdW-DF2 missed our pass mark (0.5 eV and 15%). For 3 that burn two precursors' ligands, the mean absolute error was 5.53 eV (8.9% of the mean size) in rev-vdW-DF2, 4.46 (7.1%) in r²SCAN+rVV10, 5.67 (9.1%) in optB88-vdW and 4.88 (7.8%) in RPBE. So rev-vdW-DF2 missed our pass mark (the same).", "Against 15 barriers of small molecules on Ru, Rh, Ir and NiAl, derived from measurements (three are those of functionals that match molecular beams, one of them RPBE), the mean absolute error was 0.41 eV (46% of the mean size) in rev-vdW-DF2, 0.50 (55%) in r²SCAN+rVV10, 0.35 (39%) in optB88-vdW and 0.16 (18%) in RPBE. On average rev-vdW-DF2 put the 7 from the gas 0.56 eV (77%) too low, the 5 splittings on the surface 0.29 eV (31%) too low and the 3 recombinations 0.28 eV (22%) too high. In rev-vdW-DF2, 29 differences between them of over 0.2 eV (0.87 on average) were 58% off, and 86% had the right sign. So rev-vdW-DF2 missed our pass mark (0.2 eV and 25%, with differences under 50% off and 85% right in sign). RPBE met it. Trends between faces are barely tested. No measured case had a halogen, a precursor or a large ligand, or was on Mo or a silicide.", "Against 9 binding energies of H, O and small molecules on Ru, Rh and Ir, derived from measurements, the mean absolute error was 0.33 eV (29% of the mean size) in rev-vdW-DF2, 0.49 (43%) in r²SCAN+rVV10, 0.33 (29%) in optB88-vdW and 0.29 (25%) in RPBE. In rev-vdW-DF2, all of them were too strong. RPBE's error is mostly that of NH₃ and two alkanes, which it binds too weakly or not at all. In rev-vdW-DF2, 7 differences between them of over 0.2 eV (0.61 on average) were 25% off, and 100% had the right sign. So rev-vdW-DF2 missed our pass mark (0.2 eV and 25%, with differences under 50% off and 85% right in sign). Trends between faces are barely tested. No measured case had a halogen, a precursor or a large ligand, or was on Mo or a compound."], "this_network": {"fragments": 83, "steps": {"with a saddle": 118, "with no saddle on their lowest proposed path": 1, "with an estimated top": 2, "dropped, since a fragment of theirs falls apart by itself": 1}, "layers": 17}, "how_steps_are_given": "Each functional's list is the reaction energy and the barrier (electronic, in eV), and log10 of the rate constant per second at 200, 300 and 400 °C. All are for the bare face, and count from reactants that lie apart, so crowding changes them. A rate is the constant times each reactant's coverage, and a landing's is for one site at its dose's pressure. The bonds and the prefactor are rev-vdW-DF2's, and the prefactor goes with the electronic barrier at 300 °C. The lists of fastest steps rank only scissions, chosen transfers and desorption, and not additions or most other reverse steps, which may be faster.", "cycle": {"simulation": "rev-vdW-DF2's at 450 °C", "outcome": "self-limited growth, off the film's composition, with solid SiO2 favoured", "its last cycle's balance for each Co atom, to two figures, without traces but with side reactions, which an endless supply of gas can make huge": "Co(acac)2(g) + 2.5 SiH3Cl(g) → CoSi2(s) + 0.098 CH2CCHCCH(g) + 0.55 SiCl2(g) + 0.22 CO2(g) + 2.9 C2H2(g) + 3.5 CO(g) + 7 H2(g) + 1.4 HCl(g) + 0.053 H2O(g)", "route": "One closed route along that cycle's net flows, for one unit of CoSi2. Others run beside it, so its net reaction needn't be the balance.", "net": {"reaction": "Co(acac)2(g) + 2 SiH3Cl(g) → CoSi2(s) + 3 C2H2(g) + 4 CO(g) + 6 H2(g) + 2 HCl(g)", "electronic energy, and free energy at 200, 300 and 400 °C with each gas at 1 bar, in eV": {"rev-vdW-DF2": [12.85, 3.36, 1.69, 0.01], "r²SCAN+rVV10": [14.59, 5.1, 3.43, 1.75], "optB88-vdW": [12.96, 3.47, 1.8, 0.12], "RPBE": [11.54, 2.04, 0.37, -1.31]}, "agreement": "The functionals agree on the sign at 300 °C, where they differ by up to 3.06 eV, or 168% of its mean size.", "by_other_methods": {"about": "Enthalpy at 298 K, partly from measurement. The gases and the solid's free atoms are in each method, in Gaussians, with rev-vdW-DF2's vibrations. The atoms condense by their elements' measured enthalpies of sublimation (CRC Handbook, 2000), and a compound forms from its elements in rev-vdW-DF2. It has no spin–orbit coupling, whose lowering of a heavy atom would put deposition further downhill. No rate or simulation uses it. Against the tabulated enthalpies of 12 reductions of gaseous halides and oxides by H₂, the mean absolute error was 0.46 eV (20% of the mean size) in ωB97M-V, 0.55 (23%) in ωB97M(2) and 0.35 (15%) in CCSD(T). So ωB97M-V missed our pass mark (0.5 eV and 15%). On the 26 reactions by which the slabs' methods were checked, the mean absolute error was 0.72 eV (21% of the mean size) in ωB97M-V, 0.85 (25%) in ωB97M(2) and 0.32 (9.4%) in CCSD(T). On the 3 that burn ligands, the mean absolute error was 1.68 eV (2.7% of the mean size) in ωB97M-V, 1.68 (2.7%) in ωB97M(2) and 0.32 (2.1%) in CCSD(T) (on the 1 that gave a value). No scored case had Rh or Ir. The double hybrid ωB97M(2) can break down on Ni and Co complexes: it gives 4.0 eV for Ni(CO)4 → Ni + 4 CO, over twice CCSD(T)'s 1.9. No scored case had Co.", "enthalpy_at_25_°C_eV": {"ωB97M-V": 10.66, "ωB97M(2)": 10.47}}}, "doses": [{"dose": "Co(acac)2", "sum": "Co(acac)2(g) + 2 Si* → CoSi2(s) + 3 C2H2(g) + 4 CO(g) + 4 H2(g)", "steps": [{"step": "Co(acac)2(g) → Co(acac)2*", "rev-vdW-DF2": [-2.9, 0.0, 3.7, 3.7, 3.6], "r²SCAN+rVV10": [-2.81, 0.0, 3.7, 3.7, 3.6], "optB88-vdW": [-3.03, 0.0, 3.7, 3.7, 3.6], "RPBE": [-0.23, 0.0, -1.0, -1.3, -1.4]}, {"step": "Co(acac)2* → Co(acac)* + acac*", "note": "Its top is the highest of several saddles.", "rev-vdW-DF2": [-0.65, 6.2, 7.6, 8.6], "r²SCAN+rVV10": [-0.54, 4.1, 5.8, 7.1], "optB88-vdW": [-0.44, 0.79, 6.0, 7.4, 8.4], "RPBE": [-0.45, 0.57, 8.4, 9.4, 10.1], "bonds_at_the_saddle": "Co–O 1.94 Å", "log10_prefactor": 14.4}, {"step": "Co(acac)* → Co(CH3C(O)CHC(CH2)O)* + H*", "rev-vdW-DF2": [0.19, 0.84, 4.6, 6.0, 7.0], "r²SCAN+rVV10": [0.05, 5.4, 6.7, 7.5], "optB88-vdW": [0.21, 0.94, 3.5, 5.1, 6.2], "RPBE": [0.17, 0.91, 3.9, 5.4, 6.5], "bonds_at_the_saddle": "C–H 1.56 Å", "log10_prefactor": 13.4}, {"step": "Co(CH3C(O)CHC(CH2)O)* → Co* + CH3C(O)CHC(CH2)O*", "note": "Its top is the highest of several saddles.", "rev-vdW-DF2": [0.41, 1.26, 0.2, 2.5, 4.1], "r²SCAN+rVV10": [0.66, -1.8, 0.9, 2.8], "optB88-vdW": [0.38, 1.21, 0.7, 2.9, 4.5], "RPBE": [0.42, 1.16, 1.2, 3.4, 4.9], "bonds_at_the_saddle": "Co–O 2.04 Å", "log10_prefactor": 13.6}, {"step": "acac* → CH3C(O)CHC(CH2)O* + H*", "rev-vdW-DF2": [0.12, 0.68, 6.4, 7.5, 8.3], "r²SCAN+rVV10": [0.13, 0.69, 6.2, 7.4, 8.2], "optB88-vdW": [0.09, 0.71, 6.0, 7.2, 8.0], "RPBE": [0.13, 0.69, 6.3, 7.4, 8.2], "bonds_at_the_saddle": "C–H 1.59 Å", "log10_prefactor": 13.5}, {"step": "CH3C(O)CHC(CH2)O* → CH3CCHC(CH2)O* + O*", "times": "2", "rev-vdW-DF2": [0.04, 1.34, -0.7, 1.7, 3.4], "r²SCAN+rVV10": [0.09, 1.43, -1.6, 0.9, 2.7], "optB88-vdW": [0.05, 1.38, -1.1, 1.3, 3.1], "RPBE": [0.27, 1.45, -1.9, 0.7, 2.5], "bonds_at_the_saddle": "C–O 1.98 Å", "log10_prefactor": 13.5}, {"step": "CH3CCHC(CH2)O* → CH3CCHCCH2* + O*", "times": "2", "rev-vdW-DF2": [-0.41, 0.87, 3.6, 5.2, 6.3], "r²SCAN+rVV10": [-0.64, 0.83, 4.1, 5.6, 6.6], "optB88-vdW": [-0.36, 0.91, 3.2, 4.9, 6.0], "RPBE": [-0.29, 1.15, 0.6, 2.7, 4.2], "bonds_at_the_saddle": "C–O 1.98 Å", "log10_prefactor": 12.9}, {"step": "CH3CCHCCH2* → CH3CCHCCH* + H*", "times": "2", "rev-vdW-DF2": [-0.08, 0.29, 10.8, 11.2, 11.5], "r²SCAN+rVV10": [-0.09, 0.31, 10.7, 11.1, 11.4], "optB88-vdW": [-0.06, 0.34, 10.4, 10.9, 11.2], "RPBE": [-0.07, 0.31, 10.7, 11.1, 11.4], "bonds_at_the_saddle": "C–H 1.61 Å", "log10_prefactor": 13.8}, {"step": "CH3CCHCCH* → CH2CCHCCH* + H*", "times": "2", "rev-vdW-DF2": [0.55, 0.9, 4.4, 5.9, 6.9], "r²SCAN+rVV10": [0.58, 0.93, 4.1, 5.6, 6.7], "optB88-vdW": [0.54, 0.93, 4.1, 5.7, 6.8], "RPBE": [0.65, 1.03, 3.1, 4.8, 6.0], "bonds_at_the_saddle": "C–H 1.84 Å", "log10_prefactor": 13.8}, {"step": "CH2CCHCCH* → CH2CCHC* + CH*", "times": "2", "rev-vdW-DF2": [0.71, 1.63, -3.7, -0.7, 1.4], "r²SCAN+rVV10": [0.66, 1.76, -5.0, -1.9, 0.4], "optB88-vdW": [0.7, 1.63, -3.7, -0.7, 1.4], "RPBE": [0.8, 1.75, -5.0, -1.8, 0.4], "bonds_at_the_saddle": "C–C 2.13 Å", "log10_prefactor": 13.6}, {"step": "CH2CCHC* → CH2CCC* + H*", "times": "2", "rev-vdW-DF2": [0.64, 1.16, 2.1, 4.0, 5.4], "r²SCAN+rVV10": [0.57, 1.14, 2.4, 4.3, 5.6], "optB88-vdW": [0.7, 1.24, 1.3, 3.4, 4.9], "RPBE": [0.78, 1.36, 0.0, 2.3, 4.0], "bonds_at_the_saddle": "C–H 1.81 Å", "log10_prefactor": 14.3}, {"step": "CH2CCC* → CH2C* + C2*", "times": "2", "rev-vdW-DF2": [0.65, 1.21, 0.8, 3.0, 4.5], "r²SCAN+rVV10": [0.55, 1.18, 1.1, 3.2, 4.7], "optB88-vdW": [0.63, 1.23, 0.6, 2.8, 4.4], "RPBE": [0.63, 1.29, 0.0, 2.3, 3.9], "bonds_at_the_saddle": "C–C 2.05 Å", "log10_prefactor": 13.6}, {"step": "CH2C* → CHC* + H*", "times": "2", "rev-vdW-DF2": [0.65, 0.84, 5.5, 6.8, 7.7], "r²SCAN+rVV10": [0.64, 0.85, 5.3, 6.6, 7.6], "optB88-vdW": [0.62, 0.92, 4.5, 6.0, 7.1], "RPBE": [0.52, 1.0, 3.7, 5.4, 6.5], "bonds_at_the_saddle": "C–H 1.78 Å", "log10_prefactor": 14.1}, {"step": "C2* → 2 C*", "rev-vdW-DF2": [1.18, 2.15, -9.6, -5.6, -2.9], "r²SCAN+rVV10": [1.43, 2.37, -11.9, -7.6, -4.5], "optB88-vdW": [1.04, 2.1, -9.0, -5.2, -2.5], "RPBE": [1.65, 2.48, -13.2, -8.6, -5.4], "bonds_at_the_saddle": "C–C 2.12 Å", "log10_prefactor": 13.3}, {"step": "CH* + O* → HCO*", "times": "2", "rev-vdW-DF2": [0.41, 1.23, 0.2, 2.5, 4.1], "r²SCAN+rVV10": [0.56, 1.32, -0.8, 1.6, 3.3], "optB88-vdW": [0.47, 1.32, -0.8, 1.6, 3.3], "RPBE": [0.11, 1.05, 2.1, 4.0, 5.4], "bonds_at_the_saddle": "C–O 1.89 Å", "log10_prefactor": 13.3}, {"step": "HCO* → CO* + H*", "times": "2", "rev-vdW-DF2": [-0.78, 0.49, 8.7, 9.6, 10.2], "r²SCAN+rVV10": [-0.82, 0.61, 7.5, 8.6, 9.4], "optB88-vdW": [0.47, 9.0, 9.8, 10.4], "RPBE": [-0.9, 0.36, 10.1, 10.7, 11.2], "bonds_at_the_saddle": "C–H 1.13 Å", "log10_prefactor": 13.9}, {"step": "C2* + H* → CHC*", "rev-vdW-DF2": [-0.45, 0.38, 9.4, 10.1, 10.6], "r²SCAN+rVV10": [-0.34, 0.38, 9.4, 10.1, 10.6], "optB88-vdW": [-0.58, 0.42, 9.0, 9.8, 10.3], "RPBE": [-0.64, 0.43, 8.8, 9.6, 10.2], "bonds_at_the_saddle": "C–H 1.66 Å", "log10_prefactor": 13.4}, {"step": "CHC* + H* → C2H2*", "times": "3", "rev-vdW-DF2": [-0.6, 0.18, 10.6, 10.9, 11.1], "r²SCAN+rVV10": [-0.57, 0.17, 10.8, 11.1, 11.3], "optB88-vdW": [-0.53, 0.3, 9.3, 9.9, 10.3], "RPBE": [-0.45, 0.52, 7.1, 8.0, 8.7], "bonds_at_the_saddle": "C–H 1.78 Å", "log10_prefactor": 12.5}, {"step": "C2H2* → C2H2(g)", "times": "3", "rev-vdW-DF2": [2.07, 2.07, -4.1, -0.4, 2.2], "r²SCAN+rVV10": [2.26, 2.26, -6.2, -2.1, 0.7], "optB88-vdW": [1.93, 1.93, -2.7, 0.8, 3.2], "RPBE": [1.34, 1.34, 3.7, 6.0, 7.7], "log10_prefactor": 17.8}, {"step": "C* + O* → CO*", "times": "2", "rev-vdW-DF2": [-1.45, 1.29, -0.3, 2.1, 3.7], "r²SCAN+rVV10": [-1.52, 1.33, -0.7, 1.8, 3.5], "optB88-vdW": [-1.36, 1.43, -1.8, 0.9, 2.7], "RPBE": [-2.04, 0.99, 2.9, 4.7, 6.0], "bonds_at_the_saddle": "C–O 1.86 Å", "log10_prefactor": 13.4}, {"step": "CO* → CO(g)", "times": "4", "rev-vdW-DF2": [2.08, 2.08, -5.6, -1.9, 0.6], "r²SCAN+rVV10": [2.26, 2.26, -7.5, -3.5, -0.7], "optB88-vdW": [2.04, 2.04, -5.2, -1.6, 0.9], "RPBE": [1.72, 1.72, -1.7, 1.3, 3.4], "log10_prefactor": 16.4}, {"step": "2 H* → H2*", "times": "4", "rev-vdW-DF2": [-0.21, 0.22, 11.6, 12.0, 12.3], "r²SCAN+rVV10": [-0.26, 0.16, 12.2, 12.5, 12.7], "optB88-vdW": [-0.2, 0.26, 11.1, 11.6, 11.9], "RPBE": [-0.21, 0.26, 11.1, 11.6, 11.9], "bonds_at_the_saddle": "H–H 1.97 Å", "log10_prefactor": 13.9}, {"step": "H2* → H2(g)", "times": "4", "rev-vdW-DF2": [0.66, 0.66, 8.5, 9.6, 10.3], "r²SCAN+rVV10": [0.83, 0.83, 6.6, 8.0, 9.0], "optB88-vdW": [0.59, 0.59, 9.2, 10.2, 10.8], "RPBE": [0.44, 0.44, 10.8, 11.5, 11.9], "log10_prefactor": 15.3}, {"step": "Co* → Co(s)", "note": "r²SCAN+rVV10's energy is left out, since the adatom's borrowed change with spin wouldn't cancel against the solid's own. That functional's simulation still uses it.", "reaction_energy_eV": {"rev-vdW-DF2": -1.12, "optB88-vdW": -1.08, "RPBE": -0.96}}, {"step": "1/2 Co(s) + Si* → 1/2 CoSi2(s)", "times": "2", "reaction_energy_eV": {"rev-vdW-DF2": -0.59, "r²SCAN+rVV10": -0.55, "optB88-vdW": -0.58, "RPBE": -0.57}}]}, {"dose": "SiH3Cl", "sum": "2 SiH3Cl(g) → 2 H2(g) + 2 HCl(g) + 2 Si*", "steps": [{"step": "SiH3Cl(g) → SiH3Cl*", "times": "2", "rev-vdW-DF2": [-1.57, 0.0, 5.0, 5.0, 4.9], "r²SCAN+rVV10": [-1.78, 0.0, 5.0, 5.0, 4.9], "optB88-vdW": [-1.49, 0.0, 5.0, 5.0, 4.9], "RPBE": [-0.74, 0.0, 5.0, 5.0, 4.9]}, {"step": "SiH3Cl* → SiH2Cl* + H*, with no saddle by assumption", "times": "2", "note": "Many starts of SiH3Cl* fell apart as they relaxed on the learned potential PET-MAD, so the simulation lets it split and rejoin with no saddle, beside any path that has one. DFT didn't test that.", "reaction_energy_eV": {"rev-vdW-DF2": -0.18, "r²SCAN+rVV10": -0.25, "optB88-vdW": -0.03, "RPBE": -0.08}}, {"step": "SiH2Cl* → SiHCl* + H*", "times": "2", "rev-vdW-DF2": [0.26, 0.26, 10.8, 11.3, 11.7], "r²SCAN+rVV10": [0.28, 0.28, 10.5, 11.1, 11.5], "optB88-vdW": [0.25, 0.25, 10.8, 11.4, 11.7], "RPBE": [0.22, 0.22, 11.2, 11.6, 12.0], "bonds_at_the_saddle": "Si–H 2.37 Å", "log10_prefactor": 13.6}, {"step": "SiHCl* → SiCl* + H*", "times": "2", "rev-vdW-DF2": [0.07, 0.26, 10.9, 11.3, 11.6], "r²SCAN+rVV10": [0.17, 0.22, 11.2, 11.6, 11.9], "optB88-vdW": [0.08, 0.28, 10.7, 11.2, 11.5], "RPBE": [0.1, 0.15, 12.0, 12.3, 12.5], "bonds_at_the_saddle": "Si–H 2.40 Å", "log10_prefactor": 13.6}, {"step": "SiCl* + H* → HCl* + Si*", "times": "2", "rev-vdW-DF2": [0.96, 1.04, 2.7, 4.5, 5.8], "r²SCAN+rVV10": [0.96, 1.12, 1.8, 3.8, 5.2], "optB88-vdW": [1.07, 2.3, 4.2, 5.6], "RPBE": [0.86, 1.06, 2.5, 4.4, 5.7], "bonds_at_the_saddle": "Si–Cl 3.53 Å, Cl–H 1.52 Å", "log10_prefactor": 13.7}, {"step": "HCl* → HCl(g)", "times": "2", "rev-vdW-DF2": [0.47, 0.47, 10.0, 10.7, 11.2], "r²SCAN+rVV10": [0.57, 0.57, 8.9, 9.8, 10.4], "optB88-vdW": [0.47, 0.47, 10.0, 10.7, 11.2], "RPBE": [0.04, 0.04, 13.0, 13.1, 13.1], "log10_prefactor": 14.8}, {"step": "2 H* → H2*", "times": "2", "values": "as above"}, {"step": "H2* → H2(g)", "times": "2", "values": "as above"}]}]}, "competing_reactions": {"fastest_steps_of_each_reactant_and_ligand": {"Co(acac)2*": [{"step": "Co(acac)2* → Co(acac)* + acac*", "values": "as above"}, {"step": "Co(acac)2* → Co(CH3C(O)CHC(CH2)O)(acac)* + H*", "rev-vdW-DF2": [0.15, 0.61, 6.0, 6.9, 7.6], "r²SCAN+rVV10": [0.07, 0.55, 6.7, 7.5, 8.1], "optB88-vdW": [0.21, 0.72, 4.9, 6.0, 6.8], "RPBE": [0.38, 0.86, 3.3, 4.7, 5.7], "bonds_at_the_saddle": "C–H 1.59 Å", "log10_prefactor": 12.3}, {"step": "Co(acac)2* + H* → Co(acac)* + Hacac*", "note": "Its top is the highest of several saddles.", "rev-vdW-DF2": [-0.37, 1.42, 0.0, 2.5, 4.3], "r²SCAN+rVV10": [-0.14, 1.66, -2.5, 0.4, 2.5], "optB88-vdW": [-0.13, 1.52, -1.0, 1.7, 3.6], "RPBE": [-0.26, 1.23, 2.0, 4.2, 5.7], "bonds_at_the_saddle": "Co–O 3.34 Å, O–H 1.36 Å", "log10_prefactor": 15.0}, {"step": "Co(acac)2* → Co(acac)2(g)", "rev-vdW-DF2": [2.9, 2.9, -10.8, -5.5, -1.8], "r²SCAN+rVV10": [2.81, 2.81, -9.8, -4.7, -1.1], "optB88-vdW": [3.03, 3.03, -12.1, -6.6, -2.8], "RPBE": [0.23, 0.23, 13.0, 13.1, 13.1], "log10_prefactor": 20.0}], "SiH3Cl*": [{"step": "SiH3Cl* → SiH2Cl* + H*, with no saddle by assumption", "values": "as above"}, {"step": "SiH3Cl* → SiH2Cl* + H*", "rev-vdW-DF2": [-0.18, 0.35, 10.3, 10.8, 11.2], "r²SCAN+rVV10": [-0.25, 0.38, 9.9, 10.5, 11.0], "optB88-vdW": [-0.03, 0.37, 10.0, 10.6, 11.0], "RPBE": [-0.08, 0.35, 10.2, 10.8, 11.2], "bonds_at_the_saddle": "Si–H 2.68 Å", "log10_prefactor": 13.9}, {"step": "SiH3Cl* → SiH3* + Cl*", "rev-vdW-DF2": [-0.06, 0.4, 8.7, 9.4, 9.9], "r²SCAN+rVV10": [-0.15, 0.44, 8.2, 9.1, 9.6], "optB88-vdW": [0.04, 0.38, 8.8, 9.6, 10.0], "RPBE": [-0.04, 0.38, 8.8, 9.6, 10.1], "bonds_at_the_saddle": "Si–Cl 2.86 Å", "log10_prefactor": 12.9}, {"step": "SiH3Cl* → SiH3Cl(g)", "rev-vdW-DF2": [1.57, 1.57, 0.5, 3.3, 5.2], "r²SCAN+rVV10": [1.78, 1.78, -1.8, 1.4, 3.6], "optB88-vdW": [1.49, 1.49, 1.3, 3.9, 5.7], "RPBE": [0.74, 0.74, 9.3, 10.6, 11.4], "log10_prefactor": 17.0}], "acac*": [{"step": "acac* → CH3C(O)CHC(CH2)O* + H*", "values": "as above"}, {"step": "acac* → CH3CCHC(CH3)O* + O*", "rev-vdW-DF2": [-0.05, 0.83, 3.6, 5.1, 6.2], "r²SCAN+rVV10": [-0.11, 0.86, 3.3, 4.8, 5.9], "optB88-vdW": [-0.04, 0.85, 3.4, 4.9, 6.0], "RPBE": [0.26, 1.07, 1.1, 3.0, 4.4], "bonds_at_the_saddle": "C–O 2.10 Å", "log10_prefactor": 12.4}]}, "the_precursor_alone": {"about": "One dose and purge of the precursor on the clean face at 400 °C, in rev-vdW-DF2's simulation.", "gases_given_off_less_taken_up_per_nm2": {"H2(g)": 8.0, "CO(g)": 2.0, "Co(acac)2(g)": -1.4, "CH2CCHCCH(g)": 0.59, "C2H2(g)": 0.41, "CO2(g)": 0.2, "H2O(g)": 0.041}, "left_on_each_nm2": {"C2*": 3.9, "O*": 3.1}, "doubt": "For its gases to leave at 400 °C, the model's crowding has to weaken their binding: CH2CCHCCH's by at least 1.1 eV. On a real face they may stay, or react in another way.", "one_of_its_routes": "CoSi(s) + Co(acac)2(g) → Co2Si(s) + 2 CH2CCHCCH(g) + 3 H2(g) + 4 O*", "steps": [{"step": "Co(acac)2(g) → Co(acac)2*", "values": "as above"}, {"step": "Co(acac)2* → Co(acac)* + acac*", "values": "as above"}, {"step": "Co(acac)* → Co(CH3C(O)CHC(CH2)O)* + H*", "values": "as above"}, {"step": "Co(CH3C(O)CHC(CH2)O)* → Co* + CH3C(O)CHC(CH2)O*", "values": "as above"}, {"step": "acac* → CH3C(O)CHC(CH2)O* + H*", "values": "as above"}, {"step": "CH3C(O)CHC(CH2)O* → CH3CCHC(CH2)O* + O*", "times": "2", "values": "as above"}, {"step": "CH3CCHC(CH2)O* → CH3CCHCCH2* + O*", "times": "2", "values": "as above"}, {"step": "CH3CCHCCH2* → CH3CCHCCH* + H*", "times": "2", "values": "as above"}, {"step": "CH3CCHCCH* → CH2CCHCCH* + H*", "times": "2", "values": "as above"}, {"step": "CH2CCHCCH* → CH2CCHCCH(g)", "times": "2", "rev-vdW-DF2": [4.0, 4.0, -21.5, -14.2, -9.1], "r²SCAN+rVV10": [4.45, 4.45, -26.3, -18.1, -12.4], "optB88-vdW": [3.79, 3.79, -19.3, -12.4, -7.5], "RPBE": [2.58, 2.58, -6.4, -1.7, 1.5], "log10_prefactor": 21.0}, {"step": "2 H* → H2*", "times": "3", "values": "as above"}, {"step": "H2* → H2(g)", "times": "3", "values": "as above"}, {"step": "Co* → Co(s)", "values": "as above"}, {"step": "2 CoSi(s) → Co2Si(s) + Si*", "reaction_energy_eV": {"rev-vdW-DF2": 0.94, "r²SCAN+rVV10": 0.9, "optB88-vdW": 0.84, "RPBE": 0.96}}, {"step": "Co(s) + Si* → CoSi(s)", "reaction_energy_eV": {"rev-vdW-DF2": -1.09, "r²SCAN+rVV10": -0.94, "optB88-vdW": -1.0, "RPBE": -1.05}}]}, "by_thermodynamics": {"about": "Each reactant's most favourable overall reaction by itself or with the film, whatever its rate, among the calculated solids and this network's gases, by rev-vdW-DF2's free energy at 300 °C.", "Co(acac)2": {"reaction": "5 CoSi(s) + Co(acac)2(g) → 3 Co2Si(s) + 2 SiO2(s) + 13/2 C(s) + 7/2 CH4(g)", "electronic energy, and free energy at 200, 300 and 400 °C with each gas at 1 bar, in eV": {"rev-vdW-DF2": [-10.74, -11.93, -12.14, -12.33], "r²SCAN+rVV10": [-11.28, -12.47, -12.67, -12.86], "optB88-vdW": [-11.49, -12.68, -12.88, -13.07], "RPBE": [-9.0, -10.19, -10.39, -10.59]}, "agreement": "The functionals agree on the sign at 300 °C, where they differ by up to 2.49 eV, or 21% of its mean size."}, "SiH3Cl": {"reaction": "3/4 CoSi(s) + SiH3Cl(g) → 3/4 CoSi2(s) + 1/4 SiCl4(g) + 3/2 H2(g)", "electronic energy, and free energy at 200, 300 and 400 °C with each gas at 1 bar, in eV": {"rev-vdW-DF2": [-0.33, -0.67, -0.73, -0.79], "r²SCAN+rVV10": [-0.36, -0.69, -0.75, -0.82], "optB88-vdW": [-0.27, -0.6, -0.66, -0.72], "RPBE": [-0.12, -0.45, -0.51, -0.57]}, "agreement": "The functionals agree on the sign at 300 °C, where they differ by up to 0.24 eV, or 36% of its mean size."}}, "decomposition_in_the_gas": {"method": "Single points in Gaussian bases in our DFT code, on PBE0-D3(BJ) structures, for the single steps that a search with the learned potential OrbMol-v2 found likeliest. Saddles have transition-state theory's rates, and bonds that break without one a ceiling, from rejoining at every collision. The rates are for 10 Pa of the vapour in 100 Pa of N2, and are forward ones alone, so less is lost where the products rejoin. Surfaces, chains and routes of several steps aren't counted, and can be far faster. Against 5 measured rates of silanes' and aluminium alkyls' eliminations at high pressure, the rates were off by a mean factor of 18.1 in ωB97M-V, 19.8 in PBE0-D3(BJ) and 86.0 in r²SCAN-D4. As free-energy barriers, in ωB97M-V, 8 differences between them of over 0.2 eV (0.68 on average) were 29% off, and 100% had the right sign. So ωB97M-V missed our pass mark (tenfold, with differences under 50% off and 85% right in sign). No transition metal's rate was checked, nor the slowing at low pressure. These rates aren't in the simulation.", "Co(acac)2": {"fastest_at_400_°C": "Co(acac)2 → Co(acac)(CH3) + CH3C(O)CHCO", "log10 of a ceiling on the calculated channels' forward rate per second at 200, 300 and 400 °C": {"ωB97M-V": [-13.3, -8.4, -4.9], "PBE0-D3(BJ)": [-13.6, -8.6, -5.1], "r²SCAN-D4": [-11.6, -6.2, -3.0], "ωB97M(2)": [-12.9, -8.0, -4.6]}}, "SiH3Cl": {"fastest_at_400_°C": "SiH3Cl → SiHCl + H2", "log10 of the calculated channels' forward rate per second at 200, 300 and 400 °C": {"ωB97M-V": [-16.1, -11.2, -7.7], "PBE0-D3(BJ)": [-14.9, -10.2, -6.9], "r²SCAN-D4": [-14.4, -9.8, -6.6], "ωB97M(2)": [-17.2, -12.1, -8.5], "CCSD(T)": [-16.5, -11.5, -8.0]}}}}, "simulated_growth": {"about": "Simulated every 25 °C. Growth is the metal's atoms a nm² in the last cycle, and counts from 0.15. It's unlimited, as in chemical vapour deposition, if it's over 30 or if a dose of the precursor by itself still deposits over a quarter as much after 200 to 1,900 s of it, on the shared steps, which lack any traps or routes that this cycle's add. That deposit may then still be changing, by tenfold or more. What one reactant deposits otherwise is named at about that share, and etching is a net loss of the metal. Such rates assume an endless supply of gas. Self-limited growth needn't be saturated, since the cycle may clear the residues that stop a reactant by itself. A window is where growth is self-limited, the metal's share of the deposit is within 9 at.% of the film's, the precursor doesn't go on depositing with its residues, and no foreign solid is named. One is named only if it's favoured at the end of every dose (in unlimited growth, of the precursor's), among the elements and the incomplete set of compounds, nearly all binary, that were calculated. The face also has to hold over one atom a nm² of each of its foreign elements, even if only in whole ligands, so a solid may be favoured within a window too. Of several, the one that gains most for each of its atoms is named, though another may be more stable. Wherever growth passed those tests as self-limited, up to five cycles were also run with the precursor's dose 100 times as long, and likewise with that of any co-reactant with Al or Zn. The precursor's part of a deposit is its metal, and that co-reactant's is all the rest. Unless that part was then under 4.5 atoms a nm², or under 7.5 times the usual growth, whole runs followed with the dose 10 and 100 times as long, and one that swings gives its mean. A rise from one length to the next is steep if each usual dose's length adds over 0.15 atoms a nm², and over a quarter of the usual growth. Growth doesn't count as self-limited where that part passes 45 atoms a nm² (80 for the precursor on a metal, with a co-reactant of Si or B, or with one of Al or Zn where the precursor alone deposits under 0.15) with or after a steep rise, even if it then levels off. Where the hundredfold dose gave under 45, but over 13.5 and over 22.5 times the usual growth, a dose 1,000 times as long was run too, which counts only if its own rise is steep. All those runs start from the clean face, which a longer dose can poison sooner, so a rise can be missed. The amounts are given up to 400 °C, and not for the further runs. All four functionals put every checked deposition from a halide, a carbonyl or RuO4 too far uphill, by about half of its enthalpy's mean size, so a lack of growth, or etching, may be false even where they agree.", "doubt": "Any metal from the precursor by itself grows at this compound face's rates, though it would soon cover the face, so such growth may be false. The precursor's carbon has no sink in the model's main runs, so any that stays shuts the face, and limits the growth by assumption. A lack of deposition by the precursor alone, or a window's upper end, is therefore no sign that it's stable. In the other limit, if its carbon can also become graphite with no barrier, which may be too easy, the precursor alone still stops up to 650 °C in rev-vdW-DF2. Other residues, or fragments that don't reach bare C, can still shut the face, so that is no sign of stability either. Each functional takes free Co(acac)2 at its own lowest spin, with 1 unpaired electron in rev-vdW-DF2, but 3 in r²SCAN+rVV10. On the face they all began from rev-vdW-DF2's spin, so one that favours another may bind it too weakly, by up to several tenths of an eV.", "rev-vdW-DF2": {"outcomes": {"50 to 425 °C": "no growth of CoSi, with solid SiO2 favoured", "450 °C": "self-limited growth, off the film's composition, with solid SiO2 favoured", "475 °C": "self-limited growth, off the film's composition, with solid SiC favoured", "500 to 525 °C": "unlimited growth, off the film's composition, with solid C favoured", "550 to 650 °C": "unlimited growth, off the film's composition, with solid C favoured; the precursor by itself deposits more if its residues can form Co3C (which is unstable to its elements at 300 °C, and so stands for an impure film)"}, "°C": [100, 150, 200, 250, 300, 350, 400], "Co in a cycle": [0.0057, 0, 0, 0, 0, 0, 0.018], "Si in a cycle": [0, 0, 0, 0, 0.0065, 0.008, 0.036], "Co from the precursor alone, with no sink for its carbon": [0, 0, 0, 0, 0, 0.0091, 0], "Co from the precursor alone, if its residues can form solids, and its carbon graphite, with no barrier": [0, 0, 0, 0, 0, 0.023, 0], "still_changing_in_the_last_cycle": "425 °C", "C left in broken ligands by its first dose": [13, 13, 15, 15, 14, 10, 7.8], "at_400_°C_where_the_cycles_give_no_growth": {"left_on_each_nm2": {"O*": 5.4, "C2*": 3.3}, "most_limiting_step": "C2* → 2 C*, in the dose and purge of SiH3Cl. Its barrier on the bare face is 2.15 eV. Made ten times faster both ways, it raises the growth a few cycles later from 0.017 to 0.1, the most of 3 tried that pile up no residue. Over the last 20 of 200 more cycles the mean growth is 0.2 with that haste, and 0.0095 without."}}, "r²SCAN+rVV10": {"outcomes": {"50 to 450 °C": "no growth of CoSi, with solid SiO2 favoured", "475 to 650 °C": "no growth of CoSi, with solid SiC favoured"}, "°C": [100, 150, 200, 250, 300, 350, 400], "Co in a cycle": [0, 0, 0, 0, 0, 0, 0], "Si in a cycle": [0, 0, 0, 0, 0, 0, 0], "Co from the precursor alone, with no sink for its carbon": [0, 0, 0, 0, 0, 0, 0], "Co from the precursor alone, if its residues can form solids, and its carbon graphite, with no barrier": [0, 0, 0, 0, 0, 0, 0.012], "still_changing_in_the_last_cycle": "175 °C", "C left in broken ligands by its first dose": [11], "at_400_°C_where_the_cycles_give_no_growth": {"most_limiting_step": "None was found within a few cycles, but making C2* → 2 C* ten times faster both ways helps later. Over the last 20 of 200 more cycles the mean growth is 0.0019 with that haste, and 0.0002 without. No other step was followed so long."}}, "optB88-vdW": {"outcomes": {"50 to 650 °C": "no growth of CoSi, with solid SiO2 favoured"}, "°C": [100, 150, 200, 250, 300, 350, 400], "Co in a cycle": [0, 0, 0, 0, 0.0084, 0, 0], "Si in a cycle": [0, 0, 0, 0, 0.017, 0, 0], "Co from the precursor alone, with no sink for its carbon": [0.013, 0, 0, 0, 0, 0, 0], "Co from the precursor alone, if its residues can form solids, and its carbon graphite, with no barrier": [0.013, 0, 0, 0, 0.0054, 0, 0], "still_changing_in_the_last_cycle": "325 °C", "earlier_cycles_that_did_grow_where_the_last_doesn't,_if_ten_or_more": {"375 °C": 11}, "C left in broken ligands by its first dose": [13, 14, 17, 15, 7.1, 4.3], "at_400_°C_where_the_cycles_give_no_growth": {"most_limiting_step": "The face is still slowly filling with O, of which the doses remove less than they bring."}}, "RPBE": {"outcomes": {"50 to 625 °C": "no growth of CoSi", "650 °C": "no growth of CoSi, with solid SiO2 favoured"}, "°C": [100, 150, 200, 250, 300, 350, 400], "Co in a cycle": [0, 0, 0, 0, 0, 0, 0], "Si in a cycle": [0, 0, 0, 0, 0, 0, 0], "Co from the precursor alone, with no sink for its carbon": [0, 0, 0, 0, 0, 0, 0], "Co from the precursor alone, if its residues can form solids, and its carbon graphite, with no barrier": [0, 0, 0, 0, 0, 0, 0], "still_changing_in_the_last_cycle": "550 °C", "C left in broken ligands by its first dose": [0, 0, 0, 0, 0, 0, 0], "at_400_°C_where_the_cycles_give_no_growth": {"left_on_each_nm2": {"Si*": 15, "O*": 0.35}}}, "rev-vdW-DF2, if every adsorbate crowds every other": {"50 to 75 °C": "no growth of CoSi, with solid SiO2 favoured", "100 to 650 °C": "no growth of CoSi"}, "rev-vdW-DF2, if a metal atom can join or leave the film with one halogen, as at a kink": {"50 to 425 °C": "no growth of CoSi, with solid SiO2 favoured", "450 °C": "self-limited growth, off the film's composition, with solid SiO2 favoured", "475 °C": "self-limited growth, off the film's composition, with solid SiC favoured", "500 to 525 °C": "unlimited growth, off the film's composition, with solid C favoured", "550 to 650 °C": "unlimited growth, off the film's composition, with solid C favoured; the precursor by itself deposits more if its residues can form Co3C (which is unstable to its elements at 300 °C, and so stands for an impure film)"}}, "one_simulated_cycle": {"about": "Cycle 100 of rev-vdW-DF2's simulation at 450 °C, on each nm². Only the largest amounts are given.", "doses": [{"dose": "Co(acac)2", "gases_given_off_less_taken_up": {"H2(g)": 1.0, "CO(g)": 0.54, "C2H2(g)": 0.49, "Co(acac)2(g)": -0.23, "CO2(g)": 0.028, "CH2CCHCCH(g)": 0.022, "H2O(g)": 0.0078}, "left_after_its_purge": {"Si*": 16, "O*": 4.1, "C2*": 4.0}, "change_in_solids": {"CoSi2(s)": 0.23}}, {"dose": "SiH3Cl", "gases_given_off_less_taken_up": {"SiH3Cl(g)": -0.57, "H2(g)": 0.53, "HCl(g)": 0.33, "CO(g)": 0.26, "C2H2(g)": 0.17, "SiCl2(g)": 0.12, "CO2(g)": 0.021}, "left_after_its_purge": {"Si*": 16, "O*": 3.8, "C2*": 3.7}, "change_in_solids": {}}]}, "simulated_window_up_to_400_°C": {"rev-vdW-DF2": "none", "r²SCAN+rVV10": "none", "optB88-vdW": "none", "RPBE": "none", "agreement": "No functional has one.", "rev-vdW-DF2, if every adsorbate crowds every other": "none", "rev-vdW-DF2, if a metal atom can join or leave the film with one halogen, as at a kink": "none"}}